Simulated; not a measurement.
{"formula": "CaMg8Zn4", "space_group": "I4/mmm", "property": "orbital make-up of the electronic states", "method": {"name": "r²SCAN, with Löwdin's projections of the states", "program": "our DFT code", "known_error": "In our tests on 61 crystals, our DFT code and VASP agreed within 0.05 eV on a centre and 1 point on a share nine times in ten, but another choice of orbitals often changes a share by 10 to 60% of itself, and typically moves a centre by 0.1 eV, or by 0.3 for an early metal's d and 0.7 for a metal's p."}, "notes": ["Our DFT code projects the states on free atoms' orbitals, made orthogonal by Löwdin's method, and our own script averages over energy, so counts and shares are approximate.", "A shell's centre is the mean energy of the middle 80% of its filled states, over all its element's atoms, and its marks are the means around their 10% and 90% points. Its count includes its share of the bonds, so a formally empty shell has one too.", "In our tests against measurement (in arXiv:1505.05245 and arXiv:2007.11150), r²SCAN put the d states of Zn and Cd 1.6 to 3.2 eV too high.", "Energies are from the Fermi level, and states are counted down to −17 eV. A shell may have gaps between its marks, so its centre is a mean and needn't be a level. Weight in a distant band can pull a mark far out, and the centre too.", "Densities of states are of both spins, and are converged to about 5%, except beside narrow peaks and in dips. Those at the Fermi level are averaged over about 0.1 eV, so beside a steep edge they take in its tail.", "The empty d shell of Ca is projected on for the shares, and not for the counts.", "The d shell of Ca is wide enough to take in part of the neighbours' states, so its weight at the Fermi level can be too high."], "caution": "Some of these results are doubtful; see the notes after them.", "structure": {"cell": {"a": 9.781, "c": 5.494}, "sites": [["Ca", "2a", 0, 0, 0], ["Mg", "8i", 0.347, 0, 0], ["Mg", "8j", 0.2848, 0.5, 0], ["Zn", "8f", 0.25, 0.25, 0.25]], "relaxed_in": "r²SCAN", "starting_structure": "a calculated one from the Alexandria database"}, "values": {"filled_shells": {"Zn 3d": {"electrons_per_atom": 10.0, "centre_eV": -7.54, "lower_mark_eV": -7.8, "upper_mark_eV": -7.3}}, "states_at_the_fermi_level_per_eV_per_atom": 0.3, "mean_states_per_eV_per_atom_in_ranges_from_the_fermi_level": {"−1.5 to 0 eV": 0.38, "−0.3 to 0 eV": 0.4, "0 to 0.3 eV": 0.34, "0 to 1.5 eV": 0.33}, "shares_at_the_fermi_level_percent": {"Ca 3d": 18, "the rest": 81}, "states_at_the_fermi_level_per_eV_per_atom_of_its_element": {"Ca 3d": 0.7, "Zn 3d": 0.005}}, "ground_state": {"method": "r²SCAN", "program": "our DFT code", "energy_above_hull_meV_per_atom": 1, "magnetic_order": "none"}, "notes_on_the_results": {"notes": ["Within 1.5 eV of the Fermi level the density of states, per eV and atom and averaged over about 0.1 eV, is highest (0.44) at −0.25 eV. Within 1.5 eV of the Fermi level it is lowest (0.27) at +0.45 eV.", "The rest of the states lies in shells that aren't named, such as most elements' outer s, or in no orbital, as between the atoms. At the Fermi level it is so large that the named shells are a poor description. Most metals' empty p shells aren't projected on, so their neighbours' counts and shares take in part of that weight."]}, "run_times": {"this_property": ["Our DFT code, r²SCAN single point with density of states, 2 runs (13 atoms, 8×8×8 k-mesh, 14×14×14 k-mesh for the density of states): 30 s each on 16 vCPUs (AMD EPYC).", "Of these, the runs added for the analysis of the shells (methods run: r²SCAN) used 8.0 vCPU-minutes.", "Of these, the runs added for the analysis of the Fermi level (methods run: r²SCAN) used 8.0 vCPU-minutes.", "A calculation may also rest on runs that weren't added for it."]}}